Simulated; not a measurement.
{"formula": "Pt5Cu3", "space_group": "R-3m", "property": "plasma frequency and Fermi velocity", "method": {"name": "r²SCAN", "program": "The DFT code and BoltzTraP2 26.3.1", "known_error": "In our tests on 28 metals, its plasma frequencies missed the measured ones by 13% in the median and were mostly too high, most of all in the magnets Fe and FeSn, at 1.7 and 2.6 times the measured."}, "notes": ["BoltzTraP2 interpolated the bands from 10425 irreducible k-points. The sums over the Fermi surface are at 300 K, without spin–orbit coupling. The plasma frequency is Drude's, unscreened. All electrons are taken to have one mean free path λ, which isn't calculated. Correlations that make electrons heavier are left out."], "values": {"plasma_frequency_eV": 6.67, "rms_fermi_velocity_1e5_m_per_s": 6.67, "resistivity_times_mean_free_path_1e-16_ohm_m2": 7.7, "lowest_plasma_frequency_eV": 5.69, "highest_plasma_frequency_eV": 7.11, "resistivity_times_mean_free_path_along_best_axis_1e-16_ohm_m2": 6.99, "resistivity_times_mean_free_path_along_worst_axis_1e-16_ohm_m2": 9.65}, "structure": {"cell": {"a": 5.436, "c": 13.194}, "sites": [["Pt", "3a", 0, 0, 0], ["Pt", "3b", 0, 0, 0.5], ["Pt", "9d", 0.5, 0, 0.5], ["Cu", "9e", 0.5, 0, 0]], "relaxed_in": "r²SCAN", "starting_structure": "a calculated one from the Alexandria database"}, "ground_state": {"method": "r²SCAN", "program": "dft", "energy_above_hull_meV_per_atom": 2, "magnetic_order": "none"}, "notes_on_the_results": {"notes": ["The plasma frequency is 7.11 eV in the ab plane and 5.69 along c, with a root mean square of 6.67. On their own k-mesh, these sums have 0.54 states per eV and atom at the Fermi level.", "The resistivity times λ is 6.99 × 10⁻¹⁶ Ω m² in the ab plane and 9.65 along c, with a harmonic mean of 7.70."]}, "run_times": {"this_property": ["r²SCAN single point with band energies, 2 runs (8 atoms, 432 k-points): 9 s (bands at 85 k-points) and 14 s (bands at 189 k-points) on 4 vCPUs (AMD EPYC).", "r²SCAN single point with band energies, 22 runs (8 atoms, 432 k-points): from 9 s (bands at 320 k-points) to 44 s (bands at 1,042 k-points) on 16 vCPUs, summing to 6.5 min.", "BoltzTraP2, band interpolation and Boltzmann transport, 4 runs (8 atoms, 12 bands): from 14 s (85 irreducible k-points) to 31 s (1,313 irreducible k-points) on 4 vCPUs (Intel Xeon), summing to 81 s.", "BoltzTraP2, band interpolation and Boltzmann transport, 2 runs (8 atoms, 12 bands): 1.7 min (3,588 irreducible k-points) and 11 min (10,425 irreducible k-points) on 32 vCPUs (Intel Xeon).", "Together these used 8.8 vCPU-hours."]}}